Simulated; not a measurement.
{"formula": "Gd4PdCd", "space_group": "F-43m", "property": "magnetic ground state among collinear orders", "method": {"name": "r²SCAN", "program": "dft", "known_error": "On compounds whose moments are Gd's in our tests, it told rightly whether a magnet has a net moment or is an antiferromagnet in 74 of 88, and gave a net moment to 14 of the 68 antiferromagnets. Its competing phases and elements may have used any of our builds. Put on one zero, their energies agreed within 0.13 meV per atom in nine of ten, but about one magnetic run in fifty ended in another state."}, "notes": ["The moments are spins alone, and a site's is that within a sphere whose radius is about 0.4 of its atom's shortest bond.", "A label such as Gd1 counts that element's sites, in the structure's order.", "The polarisation is averaged over about 0.1 eV.", "r²SCAN can choose the wrong magnetic order in a metal."], "caution": "Some of these results are doubtful; see the notes after them.", "structure": {"cell": {"a": 13.836}, "sites": [["Gd", "16e", 0.1033, 0.1033, 0.1033], ["Gd", "24f", 0.3148, 0, 0], ["Gd", "24g", 0.5593, 0.25, 0.25], ["Pd", "16e", 0.8944, 0.8944, 0.8944], ["Cd", "16e", 0.3301, 0.3301, 0.3301]], "relaxed_in": "r²SCAN", "starting_structure": "a calculated one from the Open Quantum Materials Database"}, "values": {"magnetic_order": "ferrimagnetic", "kind_of_order_is_decided_in_this_method": false, "net_moment_μB_per_formula_unit": 0.12, "magnetisation_T": 0.008, "site_moments_μB": {"Gd1": [7.17, -7.17, 7.15], "Gd2": [7.5, -7.44, -7.47], "Gd3": [7.23, -7.23]}, "spin_polarisation_at_fermi_level_percent": 3, "list_of_orders": [{"order": "the ground state's order (spins opposed in 1/3 of the Gd1–Gd2 pairs at 3.58 Å and 2/3 of the Gd1–Gd3 pairs at 3.64 Å)", "energy_meV_per_magnetic_atom": -24}, {"order": "spins opposed in 1/4 of the Gd1–Gd2 pairs at 3.58 Å and 3/4 of the Gd1–Gd3 pairs at 3.64 Å", "energy_meV_per_magnetic_atom": -24}, {"order": "spins opposed in 3/4 of the Gd1–Gd2 pairs at 3.58 Å and 1/4 of the Gd1–Gd3 pairs at 3.64 Å", "energy_meV_per_magnetic_atom": -18.9}, {"order": "parallel spins", "energy_meV_per_magnetic_atom": 0}, {"order": "spins opposed in all of the Gd1–Gd2 pairs at 3.58 Å and 1/3 of the Gd1–Gd3 pairs at 3.64 Å", "energy_meV_per_magnetic_atom": 7.3}]}, "ground_state": {"method": "r²SCAN", "program": "dft", "energy_above_hull_meV_per_atom": 7}, "notes_on_the_results": {"notes": ["By their coarse meshes of k-points, the list's energies can be several meV off.", "The magnetic order is undecided, since the lowest states are too close to rank with confidence. One of them has a net moment of 3.9 μB per formula unit, and the values are for another. Its opposed Gd moments are equal, as in an antiferromagnet, and it counts as ferrimagnetic only because the cell that was calculated lacks the symmetry that relates their sites in the structure that is given. Spins are opposed in 1/3 of the Gd1–Gd2 pairs at 3.56 Å and in half of the Gd2–Gd2 pairs at 3.62 Å.", "This is the lowest state found from 79 collinear starts. The list's distances and energies, per Gd, are from rougher runs with fewer k-points, on the structure relaxed from parallel spins. With the two compared states relaxed and with the full k-points, this state lies 27 meV per Gd below parallel spins. The list leaves out further states, from −14.9 up.", "In its magnetic order, a distortion strains the crystal by up to 0.6% and shifts atoms by up to 0.06 Å, which is averaged out in the structure that is given."]}}